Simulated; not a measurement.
{"formula": "ScCu6In6", "space_group": "Immm", "property": "electric field gradients and quadrupole couplings", "method": {"name": "r²SCAN", "program": "dft", "known_error": "In our tests on 74 crystals, 83 quadrupole couplings of various elements lay typically 10% from the measured ones, and within 25% four times in five, though small ones can be far off."}, "notes": ["The gradients are for atoms at rest. Vzz is the tensor's principal value of largest size. A coupling is the size of eQVzz/h, for the isotope's tabulated quadrupole moment Q (Stone, IAEA, INDC(NDS)-0833, 2021). A site's number counts its element's sites in the structure's order.", "Spin–orbit coupling is left out, which can move the gradients at and beside In. In our tests it moved some heavy elements' by next to nothing, and Bi's in Bi₂Se₃ by over half."], "caution": "Some of these results are doubtful; see the notes after them.", "structure": {"cell": {"a": 5.383, "b": 9.034, "c": 9.1}, "sites": [["Sc", "2a", 0, 0, 0], ["Cu", "4h", 0, 0.2582, 0.5], ["Cu", "8k", 0.25, 0.25, 0.25], ["In", "4g", 0, 0.3343, 0], ["In", "4i", 0, 0, 0.3375], ["In", "4j", 0.5, 0, 0.174]], "relaxed_in": "r²SCAN", "starting_structure": "a calculated one from the Alexandria database"}, "values": {"sites": {"Sc": {"Vzz_1e21_V_per_m2": null}, "Cu1": {"Vzz_1e21_V_per_m2": 2.29, "asymmetry": 0.75, "Vzz_axis": "along b", "isotope": "63Cu", "quadrupole_coupling_size_MHz": 12.2, "highest_NQR_line_MHz": 6.65}, "Cu2": {"Vzz_1e21_V_per_m2": 2.28, "asymmetry": 0.71, "Vzz_axis": "at 81° to its shortest bond (to Cu)", "isotope": "63Cu", "quadrupole_coupling_size_MHz": 12.1, "highest_NQR_line_MHz": 6.55}, "In1": {"Vzz_1e21_V_per_m2": 4.24, "asymmetry": 0.8, "isotope": "115In", "quadrupole_coupling_size_MHz": 79.1, "highest_NQR_line_MHz": 12.5}, "In2": {"Vzz_1e21_V_per_m2": 11.5, "asymmetry": 0.67, "isotope": "115In", "quadrupole_coupling_size_MHz": 215, "highest_NQR_line_MHz": 34.4}, "In3": {"Vzz_1e21_V_per_m2": 12.0, "asymmetry": 0.52, "isotope": "115In", "quadrupole_coupling_size_MHz": 223, "highest_NQR_line_MHz": 36.4}}}, "ground_state": {"method": "r²SCAN", "program": "dft", "energy_above_hull_meV_per_atom": 24, "magnetic_order": "none"}, "notes_on_the_results": {"notes": ["In 10²¹ V/m², Vzz comes out as −0.22 (asymmetry 0.31) at Sc. That isn't given as a value, since it changes much with the k-points.", "By Löwdin's projections, Cu1's d orbitals hold 9.76 electrons, and dxy + dx²−y² − (dxz + dyz)/2 − dz² is +0.02, with z along the axis of Vzz; Cu2's d orbitals hold 9.76 electrons, and dxy + dx²−y² − (dxz + dyz)/2 − dz² is +0.02, with z along the axis of Vzz. These counts move charge from anions to cations, so they compare only between sites with like neighbours, and to about 0.03 electron. A positive imbalance makes Vzz more positive, but uneven p orbitals, which aren't counted, often outweigh it.", "At In1, In2 and In3, a coarser mesh of k-points may change the gradient by up to a quarter, or by 0.04 × 10²¹ V/m² where it is small.", "Where the asymmetry is near 1, Vzz's sign and axis say little."]}, "run_times": {"this_property": ["r²SCAN single point with electric field gradients, 2 runs (13 atoms): 13 s (384 k-points) and 23 s (864 k-points) on 16 vCPUs (AMD EPYC).", "r²SCAN single point (13 atoms, 384 k-points): 19 s on 16 vCPUs (AMD EPYC).", "Together these used 15 vCPU-minutes."]}}